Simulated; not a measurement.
{"formula": "Dy3AgGeS7", "space_group": "P6_3", "property": "point defect", "of": {"defect": "F on S's site", "site": ["S", "6c", 0.107, 0.275, 0.9366]}, "method": {"name": "r²SCAN supercell at one k-point, searched from several starting structures in PBEsol, corrected for its size, and set against HSE06's band edges", "program": "VASP 6.6.1, with our DFT code for the band edges and the permittivity, and pydefect 0.10.1 for the correction"}, "notes": ["Aligned by the mean electrostatic potential, HSE06's valence-band top lies 0.40 eV below r²SCAN's, and its conduction-band bottom 0.20 eV above r²SCAN's, whose gap is 2.33 eV with the supercell's settings. The 4f electrons of Dy are held in the core, so any band edge, level or trapping that they would bring is left out. Unless it is said below, a deep level stays put while those edges move, so its depth changes by that edge's shift.", "The remaining notes are on the crystal's structure and ground state.", "Dy is calculated as trivalent, with its 4f electrons held in the core, so their moment and levels are left out. Its PAW file is pslibrary's, regenerated with an added f projector that was set by agreement with VASP.", "r²SCAN puts Cu's and Ag's filled d levels too high, so such a compound's gap is typically 0.6 to 1.1 eV too narrow, and can close."], "caution": "Some of these results are doubtful; see the notes after them.", "values": {"host_band_gap_eV": 2.92, "stable_charges": null, "transition_levels": [{"charges": "+1/0", "above_valence_band_eV": null, "below_conduction_band_eV": null}, {"charges": "0/-1", "above_valence_band_eV": null, "below_conduction_band_eV": null}], "formation_energy_with_fermi_level_at_valence_band_top_eV": {"+1": -0.08, "0": null, "-1": 4.45}, "formation_energy_with_fermi_level_in_mid_gap_eV": null, "growth_for_these_energies": {"favours_the_defect": "most", "chemical_potentials_from_elements_at_0_K_eV": {"F": -4.41, "S": -0.6}, "in_equilibrium_with": ["the phases into which the crystal would decompose, in its place", "elemental Ag", "solid GeS₂ from the Materials Project", "solid Dy₂S₃ (structure by analogy)", "solid Ag₂GeS₃ from our own calculations", "solid DySF (structure by analogy)"]}, "unpaired_electrons": {"+1": 0, "0": 1, "-1": 0}}, "structure": {"cell": {"a": 9.981, "c": 5.774}, "sites": [["Ag", "2a", 0, 0, 0], ["Dy", "6c", 0.1332, 0.361, 0.3978], ["Ge", "2b", "1/3", "2/3", 0.813], ["S", "2b", "1/3", "2/3", 0.1919], ["S", "6c", 0.107, 0.275, 0.9366], ["S", "6c", 0.1016, 0.5807, 0.6514]], "relaxed_in": "r²SCAN", "starting_structure": "a guess, made by putting other elements into another crystal's structure, and relaxing or resizing it with learned potentials"}, "ground_state": {"method": "r²SCAN", "program": "our DFT code", "energy_above_hull_meV_per_atom": 10, "magnetic_order_without_4f_moments": "none"}, "notes_on_the_results": {"notes": ["Charges from +1 to −1 were calculated, in a supercell of 48 atoms whose images lie 10.0 Å apart. There, at one mean-value k-point, away from Γ, VASP relaxed 13 defect structures with PBEsol, and then, with r²SCAN, the best at each charge that the defect held. A relaxation stops, often at its first step in the second functional, once it is predicted to gain under 4 meV more in the first or 8 meV in the second, and that gain is counted. One that runs out of steps may have up to 50 meV left. The size correction (after Kumagai and Oba) uses a static permittivity of 15.8 to 16.3 by axis. Of three sites it is on the one that is lowest at a charge of +1, by 0.26 and 0.65 eV in PBEsol. Its other charges were started only there, and on another site its levels may differ.", "The charges' crossing (+1/−1) lies 2.26 eV above the valence-band top.", "At a charge of +1, it has 2 Dy at 2.25 Å and 1 Ag at 2.60 Å, where S had 1 Ag at 2.42 Å and 4 Dy at 2.77 to 3.20 Å (of which 2 Dy are now 3.95 to 4.08 Å away), and lies 0.9 Å off the site. At a charge of −1, it has 2 Dy at 2.21 Å and 1 Ag at 2.64 Å, where S had 1 Ag at 2.42 Å and 4 Dy at 2.77 to 3.20 Å (of which 2 Dy are now 4.10 Å away), and lies 1.0 Å off the site, and one S atom has moved 0.9 Å towards the defect's site. At a charge of 0 the defect has the localised electron. 23% of its orbital is on one Ag, with 26% in all on two Dy, 7% on another Ag and 6% on one S nearby. The first Ag's 2 bonds to S, of 2.40 to 2.43 Å, lengthen by 0.10 Å. The angle between those two bonds closes from 118° to 107°.", "These energies put the crystal 10 meV per atom above its competing phases of other formulas, which is within the functional's error, so it is taken as level with them, which narrows the chemical potentials' range or fixes them.", "The following capture's numbers are only for information, and aren't settled, since the energy of one of its two charges isn't. At a charge of 0 the defect can capture a hole from the valence-band top, which frees 2.13 eV. The atoms then move, by 5.7 amu^½ Å in mass-weighted distance, and give 0.63 eV to phonons, so the emission peaks at 1.50 eV. Of that relaxation, 0.15 eV is the correction for the cell's size, mostly for the ions' polarisation beyond it. The motion and its forces are only those within the cell. By the forces that set off that motion, the phonons' mean energy is 22 meV, and so the Huang–Rhys factor is 29. That makes the band 0.28 eV wide at half its height in the cold, and 0.44 eV at 300 K. The two states' parabolas cross 0.89 eV up, which is the classical barrier to capture without light. Any error in HSE06's gap passes into these energies.", "At a charge of 0 the electron is loosely trapped. In our tests such ones came out up to 1.1 eV deeper than in HSE06, so that charge's energy and levels aren't settled. That charge may be the lowest in mid-gap, so the energy there isn't settled.", "These numbers aren't settled, and are only for information. The charges that came out stable are +1, 0 and −1. With the Fermi level at the valence-band top, the formation energy came out at 2.06 eV at a charge of 0. A localised carrier's energy is from an orbital of the distorted cell without it, and moves with its band edge from r²SCAN to HSE06. Counted from the valence-band top, the runs put the level (+1/0) at 2.13 eV and the level (0/−1) at 2.39 eV. In mid-gap the formation energy came out at 1.39 eV.", "F₂ is taken as no richer than at 1000 K and 1 bar, and all else is at 0 K. With the Fermi level less than 0.08 eV above the valence-band top its energy is below zero, so it would form until it had pushed the Fermi level back.", "Only the nearest neighbours are listed, so longer bonds may be left out. HSE06 often makes so wide a gap too narrow, by a few tenths of an eV or, in the widest, by over 2 eV, so levels may lie further from one edge or both than is given, and one just inside the true gap may be missed. The edges' error also passes into the formation energies of charged states, and of those with a shallow or localised carrier."], "on_the_method": {"known_error": "Twenty donors' levels were 0.15 eV from measured ones on average, but the seven deeper than 0.1 eV were 0.4 off and the worst 1.4; formation energies were 0.5 eV off for Schottky and Frenkel pairs, nearly all in halides, and a like calculation of neutral oxygen vacancies was 0.8 eV off."}}, "run_times": {"this_property": ["Our DFT code, r²SCAN single point (24 atoms, 36 k-points): 14 s on 4 vCPUs (AMD EPYC).", "Our DFT code, HSE06 single point with band energies (24 atoms, 36 k-points, bands at 4 k-points): 11 min on 16 vCPUs (Intel Xeon).", "Our DFT code, r²SCAN single point with band energies (24 atoms, 45 k-points, bands at 4 k-points): 22 s on 4 vCPUs (AMD EPYC).", "Our DFT code, r²SCAN DFPT Γ-point phonons, permittivity and Born charges with their ground state (24 atoms, 45 k-points, 288-point k-mesh for the field's response in a reduced basis): 26 min on 16 vCPUs (Intel Xeon).", "pydefect, finite-size charge corrections, 15 runs: 2 to 3 s each on 4 vCPUs (AMD EPYC), summing to 35 s.", "Its runs, timed or not, include those on the perfect crystal, and any on an element, but not those behind its hull of competing phases."]}}